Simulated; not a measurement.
{"formula": "Sc2Zn5Ga", "space_group": "Cmcm", "property": "plasma frequency and Fermi velocity", "method": {"name": "r²SCAN", "program": "The DFT code and BoltzTraP2 26.3.1", "known_error": "In our tests on 28 metals, its plasma frequencies missed the measured ones by 13% in the median and were mostly too high, most of all in the magnets Fe and FeSn, at 1.7 and 2.6 times the measured."}, "notes": ["BoltzTraP2 interpolated the bands from 972 irreducible k-points. The sums over the Fermi surface are at 300 K, without spin–orbit coupling. The plasma frequency is Drude's, unscreened. All electrons are taken to have one mean free path λ, which isn't calculated. Correlations that make electrons heavier are left out."], "structure": {"cell": {"a": 4.068, "b": 15.21, "c": 8.685}, "sites": [["Sc", "4a", 0, 0, 0], ["Sc", "4c", 0, 0.1903, 0.25], ["Zn", "4c", 0, 0.3881, 0.25], ["Zn", "8f", 0, 0.194, 0.6046], ["Zn", "8f", 0, 0.357, 0.5265], ["Ga", "4c", 0, 0.5466, 0.25]], "relaxed_in": "r²SCAN", "starting_structure": "a calculated one from the Alexandria database"}, "values": {"plasma_frequency_eV": 3.51, "rms_fermi_velocity_1e5_m_per_s": 4.09, "resistivity_times_mean_free_path_1e-16_ohm_m2": 17.6, "lowest_plasma_frequency_eV": 3.11, "highest_plasma_frequency_eV": 4.1, "resistivity_times_mean_free_path_along_best_axis_1e-16_ohm_m2": 13.5, "resistivity_times_mean_free_path_along_worst_axis_1e-16_ohm_m2": 21.7}, "ground_state": {"method": "r²SCAN", "program": "dft", "energy_above_hull_meV_per_atom": 52, "magnetic_order": "none"}, "notes_on_the_results": {"notes": ["The plasma frequency is 4.10 eV along a, 3.26 along c and 3.11 along b, with a root mean square of 3.51. On their own k-mesh, these sums have 0.48 states per eV and atom at the Fermi level.", "The resistivity times λ is 13.5 × 10⁻¹⁶ Ω m² along a, 19.7 along c and 21.7 along b, with a harmonic mean of 17.6."]}, "run_times": {"this_property": ["r²SCAN single point with band energies, 7 runs (16 atoms, 192 k-points): from 7 s (bands at 64 k-points) to 32 s (bands at 972 k-points) on 16 vCPUs (AMD EPYC), summing to 2.3 min.", "BoltzTraP2, band interpolation and Boltzmann transport, 4 runs (16 atoms, 10 bands): from 4 s (64 irreducible k-points) to 10 s (972 irreducible k-points) on 4 vCPUs (AMD EPYC), summing to 26 s.", "Together these used 39 vCPU-minutes."]}}